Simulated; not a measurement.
{"formula": "Na2HfCl6", "space_group": "R-3", "property": "Bader charges", "method": {"name": "r²SCAN+rVV10, with Bader's analysis of the density", "program": "our DFT code", "known_error": "In our tests on over 100 crystals, our DFT code's and VASP's mean charges of an element differed by 0.01 e in the median, and by about 0.3 e at most, in perchlorates, where our DFT code's match a calculation with all the electrons."}, "notes": ["A Bader charge is not an oxidation state: in a salt it's usually smaller, and in an alloy it also counts how the atoms share the space.", "Our own script averages the atoms' charges, and gives any maximum of the density on a bond between two like atoms of a non-metal or metalloid to those atoms.", "The values leave out spin–orbit coupling.", "The remaining notes are on the crystal's structure and ground state.", "The gap of a halide in r²SCAN+rVV10 is typically 25 to 35% too narrow, by our tests."], "structure": {"cell": {"a": 6.774, "c": 17.203}, "sites": [["Na", "6c", 0, 0, 0.3241], ["Hf", "3a", 0, 0, 0], ["Cl", "18f", -0.0168, 0.2889, 0.9182]], "relaxed_in": "r²SCAN+rVV10", "starting_structure": "a calculated one, made by putting other elements into a structure from the Materials Project or the Crystallography Open Database and relaxing it with the learned potential PET-OMat"}, "values": {"mean_charges_e": {"Na": 0.88, "Hf": 2.51, "Cl": -0.71}, "mean_basin_volumes_Å3": {"Na": 9.2, "Hf": 11.4, "Cl": 32.7}}, "ground_state": {"method": "r²SCAN+rVV10", "program": "our DFT code", "energy_above_hull_meV_per_atom": 8, "magnetic_order": "none"}, "notes_on_the_results": {"notes": ["The remaining notes are on the crystal's structure and ground state.", "The crystal lies 8 meV per atom above another structure of this formula, one from OQMD in space group P2_1/c."]}, "run_times": {"this_property": ["Our DFT code, r²SCAN+rVV10 single point with Bader charges (9 atoms, 6×6×6 k-mesh): 18 s on 4 vCPUs (AMD EPYC)."]}}